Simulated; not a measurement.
{"formula": "TaV2PtN", "space_group": "P4/mmm", "property": "relaxed structure and formation energy", "method": {"name": "r²SCAN", "program": "dft", "known_error": "On magnetic metals in our tests, it missed measured formation enthalpies by 0.08 eV per atom and volumes by 2% on average. Its competing phases and elements may have used any of our builds. Put on one zero, their energies agreed within 0.13 meV per atom in nine of ten, but about one magnetic run in fifty ended in another state."}, "notes": ["A learned potential took the relaxation's first steps, and DFT finished it. No distortion of lower symmetry was looked for, except any that an order of spins or orbitals brings, so the crystal may be unstable against one.", "The values with spin–orbit coupling rest on a further run, with no atom moved and the spins started along c. All the others leave it out.", "The hull is built from a list of measured and predicted phases of these elements, in the same method. Most of those were relaxed by a learned potential and then loosely by DFT, which in a few left the potential's cell as it was.", "In our tests the cohesive energies of 22 transition metals missed by 0.4 eV per atom on average, and a compound carries its elements' errors in proportion.", "The states at the Fermi level are averaged over about 0.1 eV.", "The formation energy is relative to bcc Ta, bcc V, fcc Pt and N₂ molecules.", "Our list of phases has no other structure of this formula, so none was compared.", "r²SCAN can give a metal moments that are too large, or that the real one lacks, and can choose the wrong order."], "caution": "Some of these results are doubtful; see the notes after them.", "structure": {"cell": {"a": 3.97, "c": 4.201}, "sites": [["Ta", "1a", 0, 0, 0], ["V", "2e", 0, 0.5, 0.5], ["Pt", "1c", 0.5, 0.5, 0], ["N", "1b", 0, 0, 0.5]], "relaxed_in": "r²SCAN", "before_relaxation": {"source": "a calculated one from the Alexandria database", "space_group": "P4/mmm", "cell": {"a": 3.945, "c": 4.241}, "sites": [["Ta", "1a", 0, 0, 0], ["V", "2e", 0, 0.5, 0.5], ["Pt", "1c", 0.5, 0.5, 0], ["N", "1b", 0, 0, 0.5]]}}, "values": {"formation_energy_eV_per_atom": -0.943, "energy_above_hull_meV_per_atom": 0, "cohesive_energy_eV_per_atom": 6.5, "band_gap_eV": 0.0, "states_at_fermi_level_per_eV_per_atom": 0.35, "unenhanced_sommerfeld_coefficient_mJ_per_K2_per_mol_of_atoms": 0.82, "density_g_per_cm3": 12.34, "volume_Å3_per_atom": 13.24, "magnetic_order": "antiferromagnetic", "kind_of_order_is_decided_in_this_method": true, "net_moment_μB_per_formula_unit": 0.0, "formation_energy_with_spin_orbit_eV_per_atom": -0.943, "band_gap_with_spin_orbit_eV": 0.0, "states_at_fermi_level_with_spin_orbit_per_eV_per_atom": 0.35, "dimensions_of_bonding": 3, "is_polar": false, "nearest_neighbours_Å": {"V–N": 1.98, "Ta–N": 2.1, "Ta–Pt": 2.81}, "neighbours": {"Ta": "2 N at 2.10 Å (180° apart), 4 Pt at 2.81 Å and 8 V at 2.89 Å", "V": "2 N at 1.98 Å (180° apart), 4 V at 2.81 Å, 4 Ta at 2.89 Å and 4 Pt at 2.89 Å", "Pt": "4 Ta at 2.81 Å and 8 V at 2.89 Å [cuboctahedron]", "N": "4 V at 1.98 Å and 2 Ta at 2.10 Å [NV₄Ta₂ octahedron]"}, "shortest_distances_of_other_pairs_Å": {"Ta–Ta": 3.97, "Pt–Pt": 3.97}, "lowest_mixture_of_other_formulas": [{"formula": "V2N", "space_group": "P-31m", "share_of_atoms": 0.6, "formation_energy_eV_per_atom": -1.094, "structure_is_from": "the Materials Project"}, {"formula": "TaPt", "space_group": "P4/mmm", "share_of_atoms": 0.4, "formation_energy_eV_per_atom": -0.69, "structure_is_by_analogy": true}], "energy_above_that_mixture_meV_per_atom": -11}, "notes_on_the_results": {"notes": ["In its magnetic order, a distortion strains the crystal by up to 0.6%, which is averaged out in the structure that is given."]}, "run_times": {"relaxation_and_ground_state": ["The learned potential PET-OMat, first guess at the structure, which DFT may not use (5 atoms): 14 s on 4 vCPUs (AMD EPYC).", "r²SCAN single point, 14 runs: from 5 s (5 atoms, 128 k-points, spin-polarised) to 20 s (20 atoms, 5×5×5 k-mesh, spin-polarised, light settings) on 4 vCPUs, summing to 2.6 min.", "r²SCAN single point, 2 runs (spin-polarised): 11 s (20 atoms, 160 k-points, light settings) and 19 s (10 atoms, 686 k-points) on 16 vCPUs.", "r²SCAN relaxation (5 atoms, 588 k-points, spin-polarised, 6 steps): 13 s on 4 vCPUs (AMD EPYC).", "r²SCAN relaxation, 2 runs (10 atoms, spin-polarised): 12 s (300 k-points, 5 steps) and 18 s (7×7×7 k-mesh, 6 steps) on 16 vCPUs (AMD EPYC).", "r²SCAN single point with band energies (10 atoms, 686 k-points, bands at 300 k-points, spin-polarised): 31 s on 16 vCPUs (AMD EPYC).", "r²SCAN single point with density of states (10 atoms, 180 k-points, 1,440-point k-mesh for the density of states, spin-polarised): 13 s on 16 vCPUs (AMD EPYC).", "r²SCAN+SOC single point with density of states (10 atoms, 180 k-points, 1,440-point k-mesh for the density of states): 98 s on 16 vCPUs (Intel Xeon).", "Together these used 66 vCPU-minutes."]}}